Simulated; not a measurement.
{"formula": "MgTaRuRh", "space_group": "F-43m", "property": "phonon-limited electrical resistivity", "method": {"name": "Harmonic phonons and their coupling to the electrons by linear response in PBEsol, with spin–orbit coupling, and then the Boltzmann equation, whose result our own script scales to the converged plasma energy", "program": "dft", "known_error": "In our tests on 16 heavy metals it gave 0.6 to 1.3 times the measured resistivities, and typically 0.85 times."}, "notes": ["The mesh of phonons stands for a supercell 13 Å wide. The electrons' smearing of 0.4 eV, with which the phonons were calculated, can hide a weak charge-density wave. For the sums over the Fermi surface, the phonons and their coupling were interpolated onto a much denser mesh.", "The wire is a square one along an edge of the cubic cell, whose walls scatter every electron diffusely. Wires in other directions may differ: in our two tests on cubic metals, they gave up to 7% more in NiAl, and about twice as much in ReO₃.", "In our tests on 19 superconductors, which were without spin–orbit coupling, λ in PBEsol missed the value inferred from experiment by a factor of 1.4 on average.", "It's in PBEsol since we don't run r²SCAN's linear response with spin–orbit coupling."], "caution": "Some of these results are doubtful; see the notes after them.", "structure": {"cell": {"a": 6.222}, "sites": [["Mg", "4a", 0, 0, 0], ["Ta", "4b", 0.5, 0.5, 0.5], ["Ru", "4c", 0.25, 0.25, 0.25], ["Rh", "4d", 0.75, 0.75, 0.75]], "relaxed_in": "r²SCAN", "starting_structure": "a calculated one from the Alexandria database"}, "values": {"resistivity_300K_microohm_cm": 16, "resistivity_rise_300K_percent_per_K": 0.37, "resistivity_77K_microohm_cm": 2.1, "resistivity_of_8nm_wire_along_best_of_three_axes_300K_microohm_cm": 84, "current_weighted_mean_free_path_300K_nm": 47, "drude_lifetime_300K_fs": 100, "electronic_thermal_conductivity_by_wiedemann_franz_300K_W_per_m_K": 47, "plasma_energy_eV": 1.8, "root_mean_square_fermi_speed_1e6_m_per_s": 0.44, "states_of_both_spins_at_fermi_level_per_eV_per_atom": 0.09, "electron_phonon_coupling_lambda": 0.04, "transport_electron_phonon_coupling": 0.04, "phonon_energy_below_which_half_of_the_transport_coupling_lies_meV": 20, "phonon_energy_below_which_half_of_the_resistivity_at_77K_lies_meV": 20}, "ground_state": {"method": "r²SCAN", "program": "dft", "energy_above_hull_meV_per_atom": 0, "magnetic_order": "none"}, "notes_on_the_results": {"notes": ["The ground state is a semimetal, whose bands overlap by under 0.5 eV, so the values depend strongly on where the functional puts the bands' edges. Two such crystals that we compared with measurements got only about a third of their measured resistivities.", "The values aren't for the structure given, but for the one to which it relaxes again in PBEsol without spin–orbit coupling, where its volume is 1.2% smaller.", "In μΩ cm, the resistivity is 1207 times the transport coupling, λ_tr, over the square of the plasma energy in eV, times 0.94 for how fully 300 K excites the phonons, and times 1.00 for the rest: the current favours the states that scatter least, and the bands change within kT of the Fermi level. The rise with temperature and the value at 77 K are by Ziman's formula, which at 77 K lay 10 to 80% above the full Boltzmann equation in our tests.", "The mean free path isn't scaled to the converged plasma energy, and its convergence with the mesh for the Fermi surface wasn't checked. With an eighth of the points on the mesh for the Fermi surface, the resistivity comes out 5% lower, and the wire's differs by 2%. The full mesh's density of states is within 3% of the converged one. The phonons' own mesh wasn't refined. The phonons were calculated directly at none of the wavevectors that would double the primitive cell, so an instability there could be missed."]}, "run_times": {"this_property": ["PBEsol single point (4 atoms, 6×6×6 k-mesh): 3 s on 4 vCPUs (Intel Xeon).", "PBEsol relaxation, 2 runs (4 atoms): 11 s (9×9×9 k-mesh, 5 steps) and 14 s (15×15×15 k-mesh, 4 steps) on 4 vCPUs (Intel Xeon).", "PBEsol+SOC DFPT electron–phonon coupling with its ground state, Boltzmann resistivity and Eliashberg equations (4 atoms, 9×9×9 k-mesh, 3×3×3 q-mesh, 22×22×22 fine k- and q-mesh): 17 min on 60 vCPUs (Intel Xeon).", "Together these used 17 vCPU-hours."]}}